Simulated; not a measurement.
{"formula": "Ba2LaSbO6", "space_group": "R-3", "property": "electric field gradients and quadrupole couplings", "method": {"name": "r²SCAN", "program": "dft", "known_error": "In our tests on 74 crystals, 83 quadrupole couplings of various elements lay typically 10% from the measured ones, and within 25% four times in five, though small ones can be far off."}, "notes": ["The gradients are for atoms at rest. Vzz is the tensor's principal value of largest size. A coupling is the size of eQVzz/h, for the isotope's tabulated quadrupole moment Q (Stone, IAEA, INDC(NDS)-0833, 2021).", "Spin–orbit coupling is left out, which can move the gradients at and beside Sb. In our tests it moved some heavy elements' by next to nothing, and Bi's in Bi₂Se₃ by over half.", "The remaining notes are on the crystal's structure and ground state.", "The gap in r²SCAN is typically 20 to 30% too narrow, by our tests."], "structure": {"cell": {"a": 6.14, "c": 14.85}, "sites": [["Ba", "6c", 0, 0, 0.2519], ["La", "3a", 0, 0, 0], ["Sb", "3b", 0, 0, 0.5], ["O", "18f", 0.031, 0.4664, 0.2441]], "relaxed_in": "r²SCAN", "starting_structure": "a calculated one from the Materials Project"}, "values": {"sites": {"Ba": {"Vzz_1e21_V_per_m2": 3.86, "asymmetry": 0.0, "isotope": "137Ba", "quadrupole_coupling_size_MHz": 22.0, "highest_NQR_line_MHz": 11.0}, "La": {"Vzz_1e21_V_per_m2": 3.75, "asymmetry": 0.0, "isotope": "139La", "quadrupole_coupling_size_MHz": 18.7, "highest_NQR_line_MHz": 4.01}, "Sb": {"Vzz_1e21_V_per_m2": 0.2, "asymmetry": 0.0, "Vzz_axis": "along c", "isotope": "121Sb", "quadrupole_coupling_size_MHz": 2.67, "highest_NQR_line_MHz": 0.802}, "O": {"Vzz_1e21_V_per_m2": 6.15, "asymmetry": 0.16, "isotope": "17O", "quadrupole_coupling_size_MHz": 3.81, "highest_NQR_line_MHz": 1.14}}}, "ground_state": {"method": "r²SCAN", "program": "dft", "energy_above_hull_meV_per_atom": 0, "magnetic_order": "none"}, "notes_on_the_results": {"notes": ["By Löwdin's projections, Sb's p orbital along the axis of Vzz holds 0.60 electrons, and the two across it 0.60 each on average. These counts move charge from anions to cations, so they compare only between sites with like neighbours, and to about 0.03 electron. So small an imbalance says little about the gradient."]}, "run_times": {"this_property": ["r²SCAN single point with electric field gradients (10 atoms, 6×6×6 k-mesh): 7 s on 4 vCPUs (AMD EPYC).", "r²SCAN single point (10 atoms, 6×6×6 k-mesh): 9 s on 4 vCPUs (AMD EPYC).", "Together these used 64 vCPU-seconds."]}}